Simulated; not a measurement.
{"what": "The passage of one N₂ molecule from the gas through monolayer 1H-MoS₂ with a vacancy of one Mo and three of its S neighbours (cut from the upper face).", "series": ["Gases through monolayer 1H-MoS₂ with a vacancy of one Mo and three of its S neighbours (cut from the upper face) (the gas changes)", "N₂ through openings in monolayer 1H-MoS₂ (the opening changes)"], "method": "Plane-wave PAW DFT in VASP 6.6.1, with Gaussian smearing of 0.01 eV, and a correction of the energy for the cell's dipole. Structures, and every value that names no other method, are from r²SCAN+rVV10 on Γ alone, at its own lattice constant. Structures, paths and vibrations are on quicker settings (450 eV, coarser grids and softer datasets), and the values under energies are single points at 500 eV. At each minimum and top the next lower total moment was tried too. So was the next higher, if the free guest and the empty sheet have that much, if moments were opposed, or if the gap for turning a spin was under 1.2 eV. Where a low-lying state had two or more unpaired electrons on separate atoms, one start with those opposed was tried as well. The values of HSE06+D3(BJ), rev-vdW-DF2, RPBE+D3(0) are single points at those structures, from r²SCAN+rVV10's lowest spin state and any of another total within 0.4 eV, and not their own minima or saddles. D3 is added by the library dftd3, with no three-body term. Each value under energies includes the change that r²SCAN+rVV10 gave on a shifted 2×2 k-mesh. The periodic cell is neutral, with one guest, and the sheet free-standing, with no substrate or field. Spin is collinear, with no spin–orbit coupling. Energies are static, with no zero-point or thermal terms, except where they say so.", "search": "The learned potential PET-MAD-S 1.6 proposed the structures. It relaxed the gas from 36 random places and turns within the sheet, each at a fixed height and within 2.0 Å of the defect's middle, and from ten above it. From 6 of the lowest of those in which the gas and the sheet stayed whole, it pulled the gas out to both sides, which gave no whole way through. For its well, r²SCAN+rVV10 also relaxed the gas from just over that middle, in two turns. Minima were relaxed in r²SCAN+rVV10 with every atom free and the cell fixed. No way was tried on which the gas comes out in pieces or changes atoms with the sheet, and reactions weren't searched for, so a lower route or minimum may exist.", "lab_check": "This kind missed four of its five marks against measurements, in r²SCAN+rVV10, one of them only for want of two rates. The barriers out of bilayer silica's cage for Ar, Kr and Xe are 1% under, 11% over and 22% over those that we infer from release temperatures on Ru (Zhong et al., Adv. Funct. Mater. 29, 1806583), so their rise from Ar to Xe is 57% too steep. Ten wells on graphene are 19% deeper in all than values scaled from graphite's, and neon's twice as deep. Three wells' heights are within 4%. Of twelve measured limits on rates through perfect sheets, ten are met, and for two we have no rate. We found no measured barrier for a known vacancy, boundary or hole, so those are unchecked.", "known_errors": "The search can miss a lower path or minimum. Eight random cases were searched again, harder and from another seed: seven gave the same within 2 meV, and one a top 16% higher. In cells 1.8 times as large, three cases on graphene and h-BN had tops and wells within 7%. The other functionals are at the main one's lattice constant, so part of their spread is strain. In graphene and h-BN, RPBE gains about 0.8 eV for each Å by which the sheet's bonds lengthen in all, which can be most of a low barrier, and rev-vdW-DF2 a third of that. On the chalcogenides that turns the relaxations' noise into up to 0.01 eV, or all of helium's well. ", "definitions": "Energies count from the free, relaxed gas and the empty sheet, unless they say otherwise. The path runs from above the sheet to below it. A height is that of the gas's centre of mass over the sheet's middle plane, as that lies about the opening. A well is a minimum in which the gas is whole, and none of its atoms lies within 1.2 times their covalent radii's sum of one of the sheet's. A minimum that fails that test counts as bonded, but for a noble gas's. The energy that is simply called the well's is that of the lowest before the path's first hump, or where the faces are alike, of any deeper one after its last, whose mirror image would come first. One within the opening is any between the first and last humps, and can lie outside the sheet. The contacts are the shortest, and the tightest for the atoms' covalent radii, and needn't be whole shells. An element's widening is the mean move, away from the gas and within the sheet's plane, of its atom that is nearest to the gas and any up to 0.3 Å further. A tilt is the angle of the molecule's axis from the upward normal.", "empty_sheet": {"cell": "Mo26S51", "lattice_constant_A": 3.176, "faces_are_alike": false, "widest_straight_channel_radius_to_the_nuclei_A": 1.73, "cell_moment_muB": 0, "gap_between_the_cells_levels_at_Γ_eV": {"r²SCAN+rVV10": 0.98, "HSE06+D3(BJ)": 1.43}, "about": "It was relaxed from the lowest form that an earlier search, in our DFT code, had found from starts near the plain cut. One whose atoms have hopped to other sites could be lower.", "largest_move_as_the_opening_relaxed_A": 2.44, "rebuilt": "The form that is used here has moved one S from a height of -1.6 to 0.8 Å."}, "free_gas": {"bonds_A": ["N–N 1.098"], "moment_muB": 0}, "outcome": "There is no barrier to give, as the learned potential found no way on which the gas came through whole and left the sheet's atoms in their places. DFT didn't test that. The search met a minimum in which the gas has bonded to the sheet, 0.00 eV over the free gas in r²SCAN+rVV10, which includes any change in the sheet's own form. The barrier to that wasn't calculated.", "energies": {"well_over_the_free_gas_eV": {"r²SCAN+rVV10": -0.143, "HSE06+D3(BJ)": -0.207, "rev-vdW-DF2": -0.128, "RPBE+D3(0)": -0.142}, "bonded_minimum_over_the_free_gas_eV": {"r²SCAN+rVV10": 0.002, "HSE06+D3(BJ)": -0.065, "rev-vdW-DF2": 0.012, "RPBE+D3(0)": 0.167}}, "agreement": {"well_over_the_free_gas": "The 4 functionals span 0.079 eV (55% of r²SCAN+rVV10's value), and agree on the sign."}, "with_tighter_settings": {"about": "r²SCAN+rVV10's energies over the free guest and the empty sheet, in eV, repeated at 600 eV with a finer grid and most metals' harder datasets, both without the finer k-mesh.", "well": {"usual": -0.144, "tighter": -0.145}, "bonded_minimum": {"usual": 0.002, "tighter": -0.009}}, "well": {"height_A": 3.72, "from_the_axis_A": 1.51, "tilt_degrees": 24, "own_bonds_A": ["N–N 1.099"], "closest_contacts_A": ["N to Mo 3.91", "N to Mo 3.99", "N to S 3.57", "N to S 3.59", "N to S 3.63", "N to S 3.69"], "bader_charge_e": -0.01, "largest_move_of_a_sheet_atom_A": 0.02, "cell_moment_muB": 0, "gap_between_the_cells_levels_at_Γ_eV": {"r²SCAN+rVV10": 0.98, "HSE06+D3(BJ)": 1.43}}, "bonded_minimum": {"height_A": 2.28, "from_the_axis_A": 1.88, "tilt_degrees": 31, "own_bonds_A": ["N–N 1.106"], "closest_contacts_A": ["N to Mo 2.21"], "bader_charge_e": -0.12, "largest_move_of_a_sheet_atom_A": 0.28, "cell_moment_muB": 0, "gap_between_the_cells_levels_at_Γ_eV": {"r²SCAN+rVV10": 0.91, "HSE06+D3(BJ)": 1.36}}, "structures": {"about": "Cartesian positions in Å, from r²SCAN+rVV10, of the guest and then of 24 of the sheet's atoms about its way.", "cell": [[14.29, 8.25, 0.0], [-14.29, 8.25, 0.0], [0.0, 0.0, 17.0]], "empty": ["Mo 3.17 0.05 -0.02", "S 4.70 -0.86 1.54", "S 4.72 -0.91 -1.57", "S -3.02 1.74 1.44", "S -3.20 1.85 -1.70", "S 1.17 -0.68 0.84", "Mo -1.60 2.76 -0.20", "S 0.07 1.60 -1.21", "S -1.56 4.50 1.46", "S -1.61 4.60 -1.67", "Mo 1.65 2.79 -0.08", "S 3.13 1.86 1.54", "S 3.20 1.81 -1.62", "Mo 0.01 5.46 -0.07", "S 1.57 4.57 1.51", "S 1.64 4.57 -1.63", "Mo -1.59 -2.82 -0.08", "S -0.04 -3.64 1.54", "S 0.04 -3.68 -1.62", "Mo 1.54 -2.77 -0.02", "S -4.68 -0.89 1.46", "S -4.79 -0.90 -1.67", "Mo -3.19 0.00 -0.20", "S -1.35 -0.86 -1.21"], "well": ["N -0.14 1.30 4.31", "N 0.01 1.72 3.30", "Mo 3.17 0.05 -0.02", "S 4.71 -0.86 1.54", "S 4.72 -0.91 -1.57", "S -3.03 1.75 1.44", "S -3.21 1.85 -1.70", "S 1.17 -0.68 0.83", "Mo -1.60 2.77 -0.20", "S 0.07 1.59 -1.19", "S -1.57 4.50 1.46", "S -1.61 4.60 -1.67", "Mo 1.65 2.79 -0.08", "S 3.14 1.86 1.54", "S 3.20 1.81 -1.61", "Mo 0.01 5.46 -0.07", "S 1.57 4.56 1.52", "S 1.64 4.57 -1.62", "Mo -1.59 -2.82 -0.08", "S -0.04 -3.64 1.53", "S 0.04 -3.68 -1.62", "Mo 1.54 -2.77 -0.02", "S -4.68 -0.89 1.46", "S -4.79 -0.90 -1.67", "Mo -3.19 0.00 -0.20", "S -1.35 -0.86 -1.21"], "bonded_minimum": ["N 0.53 2.01 1.92", "N 0.05 1.70 2.87", "Mo 3.17 0.04 0.11", "S 4.76 -0.90 1.60", "S 4.68 -0.88 -1.52", "S -3.05 1.73 1.41", "S -3.23 1.86 -1.77", "S 1.18 -0.74 0.90", "Mo -1.66 2.74 -0.26", "S 0.08 1.61 -1.13", "S -1.62 4.47 1.43", "S -1.60 4.62 -1.67", "Mo 1.67 2.79 0.19", "S 3.31 1.86 1.66", "S 3.14 1.81 -1.46", "Mo 0.01 5.47 -0.02", "S 1.60 4.69 1.63", "S 1.62 4.50 -1.50", "Mo -1.58 -2.81 -0.12", "S -0.05 -3.65 1.51", "S 0.04 -3.68 -1.65", "Mo 1.54 -2.79 -0.04", "S -4.68 -0.89 1.41", "S -4.81 -0.91 -1.72", "Mo -3.21 0.01 -0.26", "S -1.35 -0.85 -1.25"]}, "run_times": ["r²SCAN+rVV10 relaxations of the perfect sheet's unit in VASP, at eight lattice constants (3 atoms): 1,317 s on 8 vCPUs (AMD EPYC).", "r²SCAN+rVV10 relaxation in VASP, with any trials of other spin states, 6 runs (77 to 79 atoms): 668 to 3,613 s each on 32 vCPUs (AMD EPYC, Intel Xeon).", "r²SCAN+rVV10 relaxation in VASP, with any trials of other spin states (2 atoms): 235 s on 8 vCPUs (AMD EPYC).", "a search for resting places and paths, by the learned potential PET-MAD-S 1.6 (79 atoms): 680 s on 8 vCPUs (AMD EPYC).", "single points in VASP, with any trials of other spin states, by r²SCAN+rVV10, rev-vdW-DF2, RPBE+D3(0), 3 runs (77 to 79 atoms): 5,140 to 9,170 s each on 16 vCPUs (AMD EPYC, Intel Xeon).", "single points in VASP, with any trials of other spin states, by r²SCAN+rVV10, HSE06+D3(BJ), 3 runs (77 to 79 atoms): 2,156 to 6,374 s each on 32 vCPUs (AMD EPYC, Intel Xeon).", "single points in VASP, with any trials of other spin states, by r²SCAN+rVV10, 4 runs (2 to 79 atoms): 163 to 7,273 s each on 32 vCPUs (AMD EPYC, Intel Xeon).", "the guest's vibrations by finite differences, in r²SCAN+rVV10, in VASP (2 atoms): 489 s on 8 vCPUs (AMD EPYC).", "single points in VASP, with any trials of other spin states, by r²SCAN+rVV10, rev-vdW-DF2, RPBE+D3(0) (2 atoms): 296 s on 8 vCPUs (AMD EPYC).", "single points in VASP, with any trials of other spin states, by r²SCAN+rVV10, HSE06+D3(BJ) (2 atoms): 225 s on 8 vCPUs (AMD EPYC).", "single points in VASP, with any trials of other spin states, by r²SCAN+rVV10 (2 atoms): 56 s on 8 vCPUs (AMD EPYC)."]}